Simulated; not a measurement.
{"formula": "Fe3PdSb8", "space_group": "P2/m", "property": "Mössbauer parameters", "of": {"nucleus": "121Sb"}, "method": {"name": "r²SCAN", "program": "dft", "known_error": "In our tests its isomer shifts missed 16 measured ones by 0.5 mm/s on average, and its quadrupole couplings missed 83 measured ones of various elements, three of them Sb's, by 10% in the median."}, "notes": ["The parameters are for atoms at rest. Velocities are for the γ ray of 37.13 keV. The coupling is eQVzz, for the ground level's tabulated quadrupole moment Q of −543 mb (Stone, IAEA, INDC(NDS)-0833, 2021). A site's number counts its element's sites in the structure's order.", "The hyperfine field rests on the calculated magnetic order, leaves out its orbital and dipolar parts, and isn't given as a value. At Sb in Pd₂MnSb it was 15% too large (Phys. Rev. C 13, OSTI 7362589).", "The isomer shift is against InSb, from the density at the nucleus by a straight line that is fitted to the measured shifts of 16 sites. In our tests that line put InSb itself at +0.47 mm/s, and not at zero. How well it ranks similar crystals hasn't been tested.", "Spin–orbit coupling is left out, which can move the gradients at and beside Sb. In our tests it moved some heavy elements' by next to nothing, and Bi's in Bi₂Se₃ by over half.", "The gradients are those of the magnetic state, whose order, uneven filling of the orbitals or slight distortion can give a site a gradient or an asymmetry that the structure's symmetry forbids.", "The remaining notes are on the crystal's structure and ground state.", "r²SCAN puts the magnetic metals Cr, Fe and Co too low in energy beside many of their compounds, so one that has been made can seem unstable, most of all where that element is among its competing phases.", "r²SCAN can give a metal moments that are too large, or that the real one lacks, and can choose the wrong order."], "caution": "The crystal's structure or ground state is in some doubt; see the notes after the results.", "structure": {"cell": {"a": 5.711, "b": 3.428, "c": 13.122, "beta": 89.89}, "sites": [["Fe", "1a", 0, 0, 0], ["Fe", "2n", 0.4996, 0.5, 0.7517], ["Pd", "1c", 0, 0, 0.5], ["Sb", "2m", 0.1994, 0, 0.6876], ["Sb", "2m", 0.2039, 0, 0.1791], ["Sb", "2n", 0.305, 0.5, 0.9282], ["Sb", "2n", 0.3199, 0.5, 0.4242]], "relaxed_in": "r²SCAN", "starting_structure": "a calculated one, made by putting other elements into a structure from the Materials Project or the Crystallography Open Database and relaxing it with the learned potential PET-OMat"}, "values": {"sites": {"Sb1": {"isomer_shift_mm_per_s": -0.57, "quadrupole_coupling_mm_per_s": 6.83, "Vzz_1e21_V_per_m2": -15.6, "asymmetry": 0.35, "Vzz_axis": "at 43° to its shortest bond (to Fe)", "contact_hyperfine_field_T": null}, "Sb2": {"isomer_shift_mm_per_s": -0.32, "quadrupole_coupling_mm_per_s": 8.86, "Vzz_1e21_V_per_m2": -20.2, "asymmetry": 0.11, "Vzz_axis": "at 45° to its shortest bond (to Fe)", "contact_hyperfine_field_T": null}, "Sb3": {"isomer_shift_mm_per_s": -0.61, "quadrupole_coupling_mm_per_s": 10.13, "Vzz_1e21_V_per_m2": -23.1, "asymmetry": 0.09, "Vzz_axis": "towards a neighbouring Fe", "contact_hyperfine_field_T": null}, "Sb4": {"isomer_shift_mm_per_s": -0.81, "quadrupole_coupling_mm_per_s": 9.75, "Vzz_1e21_V_per_m2": -22.2, "asymmetry": 0.64, "Vzz_axis": "towards a neighbouring Fe", "contact_hyperfine_field_T": null}}, "mean_isomer_shift_mm_per_s": -0.58}, "ground_state": {"method": "r²SCAN", "program": "dft", "energy_above_hull_meV_per_atom": 58, "magnetic_order": "antiferromagnetic", "kind_of_order_is_decided_in_this_method": false}, "notes_on_the_results": {"notes": ["At Sb1 the calculation gives a contact hyperfine field of size 7.0 T.", "At Sb2 the calculation gives a contact hyperfine field of size 10.7 T.", "At Sb3 the calculation gives a contact hyperfine field of size 7.8 T.", "At Sb4 the calculation gives a contact hyperfine field of size 4.6 T.", "By Löwdin's projections, Sb2's valence shell holds 1.71 s and 3.40 p electrons, of which the p orbital along the axis of Vzz holds 1.27 electrons, and the two across it 1.07 each on average; Sb3's valence shell holds 1.73 s and 3.38 p electrons, of which the p orbital along the axis of Vzz holds 1.26 electrons, and the two across it 1.06 each on average; Sb4's valence shell holds 1.71 s and 3.29 p electrons, of which the p orbital along the axis of Vzz holds 1.22 electrons, and the two across it 1.03 each on average. These counts move charge from anions to cations, so they compare only between sites with like neighbours, and to about 0.03 electron. In our tests such counts followed large changes of a gradient, but not always those of about 10%. In a few test crystals an s electron was worth about −19 mm/s of shift, and a p electron +1.", "The remaining notes are on the crystal's structure and ground state.", "The magnetic order is undecided, since the lowest states are too close to rank with confidence."]}, "run_times": {"this_property": ["r²SCAN single point with electric field gradients, 2 runs (24 atoms, spin-polarised): 99 s (180 k-points) and 2.8 min (360 k-points) on 16 vCPUs (AMD EPYC).", "r²SCAN single point (24 atoms, 192 k-points, spin-polarised): 2.5 min on 16 vCPUs (AMD EPYC).", "Together these used 1.8 vCPU-hours."]}}